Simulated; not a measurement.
{"formula": "Sc2MgAu3", "space_group": "P-3m1", "property": "Mössbauer parameters", "of": {"nucleus": "197Au"}, "method": {"name": "r²SCAN", "program": "dft", "known_error": "Those of linear gold(I) were 11 to 38% too small, and those of square-planar gold(III) up to 1.9 mm/s off, most of all where the measured one is near zero."}, "notes": ["Spin–orbit coupling is left out, which can move the gradients at and beside Au. In our tests it moved some heavy elements' by next to nothing, and Bi's in Bi₂Se₃ by over half.", "The line was fitted to shifts from −1.47 to +2.45 mm/s, so one outside that range may be further off."], "caution": "Some of these results are doubtful; see the notes after them.", "structure": {"cell": {"a": 4.733, "c": 11.604}, "sites": [["Sc", "1a", 0, 0, 0], ["Sc", "1b", 0, 0, 0.5], ["Sc", "2d", "1/3", "2/3", 0.1753], ["Mg", "2d", "1/3", "2/3", 0.6673], ["Au", "2c", 0, 0, 0.2483], ["Au", "2d", "1/3", "2/3", 0.4218], ["Au", "2d", "1/3", "2/3", 0.9265]], "relaxed_in": "r²SCAN", "starting_structure": "a calculated one from the Alexandria database"}, "values": {"sites": {"Au1": {"isomer_shift_mm_per_s": null, "quadrupole_splitting_mm_per_s": -0.13, "Vzz_1e21_V_per_m2": -1.23, "asymmetry": 0, "Vzz_axis": "along c (towards a neighbouring Sc)"}, "Au2": {"isomer_shift_mm_per_s": null, "quadrupole_splitting_mm_per_s": 0.01}, "Au3": {"isomer_shift_mm_per_s": null, "quadrupole_splitting_mm_per_s": 0.06, "Vzz_1e21_V_per_m2": 0.55, "asymmetry": 0, "Vzz_axis": "along c (along its bonds to Mg and Sc)"}}}, "ground_state": {"method": "r²SCAN", "program": "dft", "energy_above_hull_meV_per_atom": 2, "magnetic_order": "none"}, "notes_on_the_results": {"notes": ["The parameters are for atoms at rest. Velocities are for the γ ray of 77.3 keV. The splitting has the sign of eQVzz, for the ground level's tabulated quadrupole moment Q of +547 mb (Stone, IAEA, INDC(NDS)-0833, 2021). A site's number counts its element's sites in the structure's order.", "At Au1 the isomer shift comes out as +5.87 mm/s.", "At Au1, a coarser mesh of k-points changes the quadrupole splitting by 0.02 mm/s.", "At Au2 the isomer shift comes out as +5.23 mm/s.", "At Au2, a coarser mesh of k-points changes the quadrupole splitting by 0.01 mm/s.", "So its gradient, in 10²¹ V/m², isn't given as a value: Vzz = +0.054 along c (along its bonds to Mg and Sc) and η = 0.", "At Au3 the isomer shift comes out as +5.47 mm/s.", "At Au3, a coarser mesh of k-points changes the quadrupole splitting by 0.01 mm/s.", "By Löwdin's projections in the DFT code, Au1's d orbitals hold 9.66 electrons, and dxy + dx²−y² − (dxz + dyz)/2 − dz² is +0.01, with z along the axis of Vzz; Au2's d orbitals hold 9.69 electrons, and dxy + dx²−y² − (dxz + dyz)/2 − dz² is 0.00, with z along the axis of Vzz; Au3's d orbitals hold 9.62 electrons, and dxy + dx²−y² − (dxz + dyz)/2 − dz² is −0.01, with z along the axis of Vzz. These counts move charge from anions to cations, so they compare only between sites with like neighbours, and to about 0.03 electron. A positive imbalance makes Vzz more positive, but uneven p orbitals, which aren't counted, often outweigh it.", "The isomer shift is against a source in Pt, from the density at the nucleus by a straight line that is fitted to the measured shifts of 12 sites. It misses those by nearly a fifth of their range, so the shift isn't given as a value."]}, "run_times": {"this_property": ["r²SCAN single point with electric field gradients (12 atoms, 1,125 k-points): 54 s on 4 vCPUs (Intel Xeon).", "r²SCAN single point with electric field gradients on a coarser k-mesh as a check (12 atoms, 540 k-points): 51 s on 4 vCPUs (Intel Xeon).", "r²SCAN single point (12 atoms, 540 k-points): 32 s on 4 vCPUs (AMD EPYC).", "Together these used 9.1 vCPU-minutes."]}}